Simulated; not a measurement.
{"formula": "DyZn2", "space_group": "Imma", "property": "electron–phonon coupling and superconductivity", "method": {"name": "Harmonic phonons and their coupling to the electrons by linear response in r²SCAN, without spin–orbit coupling, and then the isotropic Eliashberg equations, with an assumed μ* of 0.13, the conventional value (arXiv:cond-mat/9604124), which we take at the phonons' root mean square energy", "program": "our DFT code", "known_error": "In our tests on 39 superconductors it gave 0.3 to 5.5 times the measured transition temperature, and typically 1.3 times, on 20 its λ was typically 1.5 times the value inferred from experiment, and a few metals that hardly superconduct, or don't, got transitions of up to 12 K, but no crystal in those tests has 4f moments."}, "notes": ["The mesh of phonons stands for a supercell 12 Å wide. The electrons' smearing of 0.4 eV, with which the phonons were calculated, can hide a weak charge-density wave. For the sums over the Fermi surface, the phonons and their coupling were interpolated onto a much denser mesh.", "The 4f moments of Dy, which would break the pairs and could remove any transition, are left out.", "Our own script gets the gap at 0 K, which is Δ and not 2Δ, from the isotropic transition by Mitrović's fit, the coherence length from that gap, and the penetration depth from λ and the plasma energy, as means over directions for a crystal without defects.", "The remaining notes are on the crystal's structure and ground state.", "Dy is calculated as trivalent, with its 4f electrons held in the core, so their moment and levels are left out. Its PAW file is pslibrary's, regenerated with an added f projector that was set by agreement with VASP."], "caution": "Some of these results are doubtful; see the notes after them.", "structure": {"cell": {"a": 4.422, "b": 7.06, "c": 7.497}, "sites": [["Dy", "4e", 0, 0.25, 0.0284], ["Zn", "8h", 0, 0.0433, 0.6659]], "relaxed_in": "r²SCAN", "starting_structure": "a calculated one from the Materials Project"}, "values": {"electron_phonon_coupling_lambda": 0.49, "lambda_by_the_element_that_moves": {"Dy": 0.23, "Zn": 0.25}, "three_lowest_branches_share_of_lambda_percent": 31, "most_strongly_coupled_share_of_the_zone_that_gives_half_of_lambda_percent": 45, "superconducting_temperature_without_4f_moments_K": 0.75, "superconducting_temperature_at_other_mu_star_without_4f_moments_K": {"0.10": 1.3, "0.16": 0.37}, "superconducting_temperature_anisotropic_without_4f_moments_K": 0.78, "superconducting_temperature_by_mcmillans_formula_without_4f_moments_K": 0.84, "superconducting_temperature_by_allen_and_dynes_formula_without_4f_moments_K": 0.86, "superconducting_gap_without_4f_moments_meV": 0.11, "london_penetration_depth_without_4f_moments_nm": 56, "coherence_length_without_4f_moments_nm": 630, "sommerfeld_coefficient_with_phonon_enhancement_mJ_per_K2_per_mol_of_formula_units": 5.6, "states_of_both_spins_at_fermi_level_per_eV_per_atom": 0.53, "plasma_energy_eV": 4.3, "root_mean_square_fermi_speed_1e6_m_per_s": 0.5, "coupling_weighted_logarithmic_mean_phonon_energy_meV": 11, "coupling_weighted_root_mean_square_phonon_energy_meV": 13, "lambda_times_mean_square_phonon_energy_meV2": 83, "phonon_energy_below_which_half_of_lambda_lies_meV": 11, "highest_phonon_energy_meV": 26}, "ground_state": {"method": "r²SCAN", "program": "our DFT code", "energy_above_hull_meV_per_atom": 0, "magnetic_order_without_4f_moments": "none"}, "notes_on_the_results": {"notes": ["The anisotropic transition temperature is from equations that let the gap vary over the Fermi surface, and follow the density of states away from the Fermi level. At a quarter of that temperature, the middle 90% of the states at the Fermi level have gaps of 0.102 to 0.139 meV, a spread of 32% of their mean. With a transition under 1 K, that spread is unsure, and isn't among the values.", "With an eighth of the points on the mesh for the Fermi surface, λ comes out within 1%, and the transition within 0.1 K. The full mesh's density of states is within 3% of the converged one. The phonons' own mesh wasn't refined. At q = (0, 0.5, 0.5) and q = (0.5, 0, 0.5) in the reciprocal axes of the cell that is given, where a distortion would double the primitive cell, the phonons are merely interpolated, so an instability there could be missed.", "The remaining notes are on the crystal's structure and ground state.", "Learned potentials relaxed some other structures of this formula and put them higher, and DFT didn't calculate them, so one may still be lower."]}, "run_times": {"this_property": ["Our DFT code, r²SCAN single point, 2 runs (6 atoms): 8 s (75 k-points) and 14 s (768 k-points) on 4 vCPUs (Intel Xeon).", "Our DFT code, r²SCAN relaxation (6 atoms, 360 k-points, 4 steps): 13 s on 4 vCPUs (Intel Xeon).", "Our DFT code, r²SCAN DFPT electron–phonon coupling with its ground state, Boltzmann resistivity and Eliashberg equations (6 atoms, 432 k-points, 16-point q-mesh, 8,192-point fine k- and q-mesh): 31 min on 60 vCPUs (Intel Xeon).", "Together these used 31 vCPU-hours."]}}